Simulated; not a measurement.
{"formula": "YAu2In4", "space_group": "P2_1/m", "property": "Bader charges", "method": {"name": "r²SCAN, with Bader's analysis of the density", "program": "our DFT code", "known_error": "In our tests on over 100 crystals, our DFT code's and VASP's mean charges of an element differed by 0.01 e in the median, and by about 0.3 e at most, in perchlorates, where our DFT code's match a calculation with all the electrons."}, "notes": ["Sites are numbered by element in the order of the structure's list, and are given only where an element's atoms differ by 0.05 e or more.", "A Bader charge is not an oxidation state: in a salt it's usually smaller, and in an alloy it also counts how the atoms share the space.", "Our own script averages the atoms' charges, and gives any maximum of the density on a bond between two like atoms of a non-metal or metalloid to those atoms.", "Electrons between the atoms, as in an electride, count as an atom's unless the density has a maximum there.", "The values leave out spin–orbit coupling."], "structure": {"cell": {"a": 7.666, "b": 4.502, "c": 9.658, "beta": 107.6}, "sites": [["Y", "2e", 0.1719, 0.25, 0.2886], ["Au", "2e", 0.7219, 0.25, 0.923], ["Au", "2e", 0.7256, 0.25, 0.4422], ["In", "2e", 0.0924, 0.25, 0.6236], ["In", "2e", 0.0961, 0.25, 0.9286], ["In", "2e", 0.5058, 0.25, 0.6315], ["In", "2e", 0.5338, 0.25, 0.1307]], "relaxed_in": "r²SCAN", "starting_structure": "a calculated one from the Alexandria database"}, "values": {"mean_charges_e": {"Y": 1.65, "Au": -1.3, "In": 0.24}, "charges_of_unlike_sites_e": {"In1": 0.09, "In2": 0.09, "In3": 0.27, "In4": 0.5}, "mean_basin_volumes_Å3": {"Y": 17.5, "Au": 26.3, "In": 22.2}}, "ground_state": {"method": "r²SCAN", "program": "our DFT code", "energy_above_hull_meV_per_atom": 43, "magnetic_order": "none"}, "run_times": {"this_property": ["Our DFT code, r²SCAN single point with Bader charges (14 atoms, 280 k-points): 25 s on 16 vCPUs (Intel Xeon)."]}}